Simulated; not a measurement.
{"series": "A free film of α (corundum, R-3c) Al2O3 with (10-10) faces, at its crystal's own lattice, bare", "what_changes": "the thickness", "about": "These values are gathered from the members' own records, and the series may have further members that aren't given here. A pair of members is compared in the methods that have both. The methods disagree on it if two put it in opposite orders, each by more than any stated margin, and it's otherwise too close to tell if one is within that margin. Signs are counted likewise. A percentage is null where the mean size is within the margin. Agreement between methods doesn't show that they're right.", "quantities": [{"quantity": "the mean surface energy of its two faces, in J/m²", "methods_and_checks": ["Single points, in VASP unless another code is named, on r²SCAN+rVV10 structures that the learned potential PET-MAD searched, at 0 K with static nuclei. One-shot HSE06 is HSE06's energy and levels on r²SCAN+rVV10's orbitals, without self-consistency. r²SCAN+rVV10's bare surface energies, as means over Wulff shapes, against 17 measured on oxides, nearly all by calorimetry on powders: 28% off on average (our mark is 25%), and 7 are too large in size; the changes between them are 79% off (mark 50%), and 37 of 49 go the right way. This missed our marks. The measurements disagree too: monoclinic ZrO2 has 3.45 J/m² by its heat of solution (Radha et al., 2009), and 1.93 by that of adsorbing water (Drazin and Castro, 2015). r²SCAN+rVV10's shifts of the outer atoms, against 18 from diffraction on TiO2, Al2O3, MgO and ZnO: 64% off on average (our mark is 40%), and 12 are too large in size; 16 of 18 have the right sign. This missed our marks. A search with twice the effort, from another seed, found a lower form, by over 0.02 J/m², in 0 of 40 bare films that keep their phase. The largest gain was 0.00 J/m², or 0% of their mean surface energy. The records give the forms so found, but a film with no such start may have missed as much."], "members": [{"member": "4 layers", "note": "It has left its phase, as it was cut."}, {"member": "6 layers", "note": "A film that we count as having left this phase is 0.24 J/m² lower in r²SCAN+rVV10. Any faces with which it leaves its phase are passed over, so its faces needn't be those that it has at other thicknesses.", "r²SCAN+rVV10": 2.636, "r²SCAN": 2.388, "PBEsol": 2.29, "LDA": 2.567, "one-shot HSE06": 2.21}, {"member": "8 layers", "r²SCAN+rVV10": 2.646, "r²SCAN": 2.388, "PBEsol": 2.286, "LDA": 2.588, "one-shot HSE06": 2.213}, {"member": "9 layers", "r²SCAN+rVV10": 2.661, "r²SCAN": 2.403, "PBEsol": 2.298, "LDA": 2.603, "one-shot HSE06": 2.228}, {"member": "12 layers", "r²SCAN+rVV10": 2.659, "r²SCAN": 2.4, "PBEsol": 2.295, "LDA": 2.597}, {"member": "13 layers", "r²SCAN+rVV10": 2.659, "r²SCAN": 2.399, "PBEsol": 2.294, "LDA": 2.598}], "agreement": {"margin": 0.02, "all methods": {"on_each_member's_sign": {"agree": 5, "disagree": 0}, "on_each_pair's_order": {"agree": 0, "disagree": 0, "too_close_to_tell": 10}}, "r²SCAN against r²SCAN+rVV10": {"on_each_member's_sign": {"agree": 5, "disagree": 0}, "on_each_pair's_order": {"agree": 0, "disagree": 0, "too_close_to_tell": 10}, "mean_difference": -0.257, "mean_absolute_difference_as_percent_of_the_mean_size": 9.7, "mean_absolute_difference_in_changes_between_members_as_percent_of_their_mean_size": null}, "PBEsol against r²SCAN+rVV10": {"on_each_member's_sign": {"agree": 5, "disagree": 0}, "on_each_pair's_order": {"agree": 0, "disagree": 0, "too_close_to_tell": 10}, "mean_difference": -0.36, "mean_absolute_difference_as_percent_of_the_mean_size": 13.6, "mean_absolute_difference_in_changes_between_members_as_percent_of_their_mean_size": null}, "LDA against r²SCAN+rVV10": {"on_each_member's_sign": {"agree": 5, "disagree": 0}, "on_each_pair's_order": {"agree": 3, "disagree": 0, "too_close_to_tell": 7}, "mean_difference": -0.0616, "mean_absolute_difference_as_percent_of_the_mean_size": 2.3, "mean_absolute_difference_in_changes_between_members_as_percent_of_their_mean_size": null}, "one-shot HSE06 against r²SCAN+rVV10": {"on_each_member's_sign": {"agree": 3, "disagree": 0}, "on_each_pair's_order": {"agree": 0, "disagree": 0, "too_close_to_tell": 3}, "mean_difference": -0.431, "mean_absolute_difference_as_percent_of_the_mean_size": 16.3, "mean_absolute_difference_in_changes_between_members_as_percent_of_their_mean_size": null}}}, {"quantity": "the film's energy over the compound's usual crystal, in meV per cation", "methods_and_checks": ["Single points, in VASP unless another code is named, on r²SCAN+rVV10 structures that the learned potential PET-MAD searched, at 0 K with static nuclei. One-shot HSE06 is HSE06's energy and levels on r²SCAN+rVV10's orbitals, without self-consistency. r²SCAN+rVV10's bare surface energies, as means over Wulff shapes, against 17 measured on oxides, nearly all by calorimetry on powders: 28% off on average (our mark is 25%), and 7 are too large in size; the changes between them are 79% off (mark 50%), and 37 of 49 go the right way. This missed our marks. The measurements disagree too: monoclinic ZrO2 has 3.45 J/m² by its heat of solution (Radha et al., 2009), and 1.93 by that of adsorbing water (Drazin and Castro, 2015). r²SCAN+rVV10's shifts of the outer atoms, against 18 from diffraction on TiO2, Al2O3, MgO and ZnO: 64% off on average (our mark is 40%), and 12 are too large in size; 16 of 18 have the right sign. This missed our marks. A search with twice the effort, from another seed, found a lower form, by over 0.02 J/m², in 0 of 40 bare films that keep their phase. The largest gain was 0.00 J/m², or 0% of their mean surface energy. The records give the forms so found, but a film with no such start may have missed as much."], "members": [{"member": "4 layers", "note": "It has left its phase, as it was cut.", "r²SCAN+rVV10": 965.3, "r²SCAN": 845.8, "PBEsol": 819.4, "LDA": 967.1, "one-shot HSE06": 764.1}, {"member": "6 layers", "note": "A film that we count as having left this phase is 0.24 J/m² lower in r²SCAN+rVV10. Any faces with which it leaves its phase are passed over, so its faces needn't be those that it has at other thicknesses.", "r²SCAN+rVV10": 844.0, "r²SCAN": 764.9, "PBEsol": 733.4, "LDA": 822.2, "one-shot HSE06": 707.8}, {"member": "8 layers", "r²SCAN+rVV10": 635.5, "r²SCAN": 573.7, "PBEsol": 549.0, "LDA": 621.6, "one-shot HSE06": 531.5}, {"member": "9 layers", "r²SCAN+rVV10": 568.1, "r²SCAN": 513.0, "PBEsol": 490.7, "LDA": 555.7, "one-shot HSE06": 475.7}, {"member": "12 layers", "r²SCAN+rVV10": 425.8, "r²SCAN": 384.3, "PBEsol": 367.5, "LDA": 415.9}, {"member": "13 layers", "r²SCAN+rVV10": 393.0, "r²SCAN": 354.5, "PBEsol": 339.0, "LDA": 384.0}], "agreement": {"margin": 3.0, "all methods": {"on_each_member's_sign": {"agree": 6, "disagree": 0}, "on_each_pair's_order": {"agree": 15, "disagree": 0}}, "r²SCAN against r²SCAN+rVV10": {"on_each_member's_sign": {"agree": 6, "disagree": 0}, "on_each_pair's_order": {"agree": 15, "disagree": 0}, "mean_difference": -65.9, "mean_absolute_difference_as_percent_of_the_mean_size": 10.3, "mean_absolute_difference_in_changes_between_members_as_percent_of_their_mean_size": 12.5}, "PBEsol against r²SCAN+rVV10": {"on_each_member's_sign": {"agree": 6, "disagree": 0}, "on_each_pair's_order": {"agree": 15, "disagree": 0}, "mean_difference": -88.8, "mean_absolute_difference_as_percent_of_the_mean_size": 13.9, "mean_absolute_difference_in_changes_between_members_as_percent_of_their_mean_size": 15.0}, "LDA against r²SCAN+rVV10": {"on_each_member's_sign": {"agree": 6, "disagree": 0}, "on_each_pair's_order": {"agree": 15, "disagree": 0}, "mean_difference": -10.9, "mean_absolute_difference_as_percent_of_the_mean_size": 1.8, "mean_absolute_difference_in_changes_between_members_as_percent_of_their_mean_size": 3.2}, "one-shot HSE06 against r²SCAN+rVV10": {"on_each_member's_sign": {"agree": 4, "disagree": 0}, "on_each_pair's_order": {"agree": 6, "disagree": 0}, "mean_difference": -133.0, "mean_absolute_difference_as_percent_of_the_mean_size": 17.7, "mean_absolute_difference_in_changes_between_members_as_percent_of_their_mean_size": 25.6}}}, {"quantity": "the film's gap, in eV", "methods_and_checks": ["Single points, in VASP unless another code is named, on r²SCAN+rVV10 structures that the learned potential PET-MAD searched, at 0 K with static nuclei. One-shot HSE06 is HSE06's energy and levels on r²SCAN+rVV10's orbitals, without self-consistency. The crystals' ionisation energies in HSE06, one-shot or self-consistent, against 9 from photoemission on oxides and GaN: 7% off on average (our mark is 10%), and 3 are too large in size; the changes between them are 71% off (mark 50%), and 24 of 27 go the right way. This missed our marks. A search with twice the effort, from another seed, found a lower form, by over 0.02 J/m², in 0 of 40 bare films that keep their phase. The largest gain was 0.00 J/m², or 0% of their mean surface energy. The records give the forms so found, but a film with no such start may have missed as much. One-shot gaps are wider than self-consistent ones by 10% in TiO2, 32% in CeO2, and within 5% of them in our other compounds that had both."], "members": [{"member": "4 layers", "note": "It has left its phase, as it was cut.", "r²SCAN+rVV10": 4.23, "one-shot HSE06": 5.24}, {"member": "6 layers", "note": "A film that we count as having left this phase is 0.24 J/m² lower in r²SCAN+rVV10. Any faces with which it leaves its phase are passed over, so its faces needn't be those that it has at other thicknesses.", "r²SCAN+rVV10": 3.98, "one-shot HSE06": 5.0}, {"member": "8 layers", "r²SCAN+rVV10": 4.54, "one-shot HSE06": 5.54}, {"member": "9 layers", "r²SCAN+rVV10": 4.55, "one-shot HSE06": 5.55}], "agreement": {"margin": 0.05, "one-shot HSE06 against r²SCAN+rVV10": {"on_each_member's_sign": {"agree": 4, "disagree": 0}, "on_each_pair's_order": {"agree": 5, "disagree": 0, "too_close_to_tell": 1}, "mean_difference": 1.01, "mean_absolute_difference_as_percent_of_the_mean_size": 23.3, "mean_absolute_difference_in_changes_between_members_as_percent_of_their_mean_size": 3.5}}}, {"quantity": "the crystal's ionisation energy through the film's faces, as their mean, in eV", "methods_and_checks": ["Single points, in VASP unless another code is named, on r²SCAN+rVV10 structures that the learned potential PET-MAD searched, at 0 K with static nuclei. One-shot HSE06 is HSE06's energy and levels on r²SCAN+rVV10's orbitals, without self-consistency. The crystals' ionisation energies in HSE06, one-shot or self-consistent, against 9 from photoemission on oxides and GaN: 7% off on average (our mark is 10%), and 3 are too large in size; the changes between them are 71% off (mark 50%), and 24 of 27 go the right way. This missed our marks. A search with twice the effort, from another seed, found a lower form, by over 0.02 J/m², in 0 of 40 bare films that keep their phase. The largest gain was 0.00 J/m², or 0% of their mean surface energy. The records give the forms so found, but a film with no such start may have missed as much. One-shot gaps are wider than self-consistent ones by 10% in TiO2, 32% in CeO2, and within 5% of them in our other compounds that had both."], "members": [{"member": "4 layers", "note": "It has left its phase, as it was cut."}, {"member": "6 layers", "note": "A film that we count as having left this phase is 0.24 J/m² lower in r²SCAN+rVV10. Any faces with which it leaves its phase are passed over, so its faces needn't be those that it has at other thicknesses.", "r²SCAN+rVV10": 8.06, "one-shot HSE06": 8.87}, {"member": "8 layers", "r²SCAN+rVV10": 7.94, "one-shot HSE06": 8.75}, {"member": "9 layers", "r²SCAN+rVV10": 7.89, "one-shot HSE06": 8.7}], "agreement": {"margin": 0.05, "one-shot HSE06 against r²SCAN+rVV10": {"on_each_member's_sign": {"agree": 3, "disagree": 0}, "on_each_pair's_order": {"agree": 2, "disagree": 0, "too_close_to_tell": 1}, "mean_difference": 0.81, "mean_absolute_difference_as_percent_of_the_mean_size": 10.2, "mean_absolute_difference_in_changes_between_members_as_percent_of_their_mean_size": 0.0}}}, {"quantity": "the mean surface stress, in N/m", "methods_and_checks": ["Single points, in VASP unless another code is named, on r²SCAN+rVV10 structures that the learned potential PET-MAD searched, at 0 K with static nuclei. One-shot HSE06 is HSE06's energy and levels on r²SCAN+rVV10's orbitals, without self-consistency. It hasn't been checked against measurements. A search with twice the effort, from another seed, found a lower form, by over 0.02 J/m², in 0 of 40 bare films that keep their phase. The largest gain was 0.00 J/m², or 0% of their mean surface energy. The records give the forms so found, but a film with no such start may have missed as much."], "members": [{"member": "4 layers", "note": "It has left its phase, as it was cut."}, {"member": "6 layers", "note": "A film that we count as having left this phase is 0.24 J/m² lower in r²SCAN+rVV10. Any faces with which it leaves its phase are passed over, so its faces needn't be those that it has at other thicknesses.", "r²SCAN+rVV10": 1.37}, {"member": "8 layers", "r²SCAN+rVV10": 3.72}, {"member": "9 layers", "r²SCAN+rVV10": 3.9}, {"member": "12 layers", "r²SCAN+rVV10": 3.85}, {"member": "13 layers", "r²SCAN+rVV10": 3.93}]}]}